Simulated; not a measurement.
{"formula": "MnAs3O9", "space_group": "C222_1", "property": "effective masses", "method": {"name": "r²SCAN+U without spin–orbit coupling or phonons, as the bare bands' conductivity masses, averaged over each edge's carriers at 300 K", "program": "The DFT code and BoltzTraP2 26.3.1"}, "notes": ["A carrier's mass is the harmonic mean over directions.", "The distance to the next band is the least at one k-point, among the states within 0.1 eV of the edge.", "The masses are averaged over magnetic domains.", "The moments are held in their order, which a real crystal may have lost at 300 K. Another order, even of nearly the same energy, can halve or double a heavy mass.", "Values are capped at 50 mₑ. A heavier mass is only rough, and the interpolation's noise can make it far too light.", "These masses can depend strongly on the U, and with the same U two codes differed by a quarter in one of our tests. Real carriers in such a crystal may hop as small polarons, which are left out.", "The remaining notes are on the crystal's structure and ground state.", "In our tests on oxides, the gap in r²SCAN with a U missed measured ones by 0.5 eV on average, and was about as often too wide as too narrow.", "r²SCAN+U can choose the wrong magnetic order, or give one to a crystal that really has none."], "caution": "Some of these results are doubtful; see the notes after them.", "structure": {"cell": {"a": 9.112, "b": 9.734, "c": 7.299}, "sites": [["Mn", "4a", 0.1833, 0, 0], ["As", "4a", 0.7452, 0, 0], ["As", "8c", 0.0162, 0.2967, 0.4642], ["O", "4b", 0, 0.3713, 0.25], ["O", "8c", 0.0205, 0.1306, 0.046], ["O", "8c", 0.1173, 0.3768, 0.9125], ["O", "8c", 0.1807, 0.3468, 0.5376], ["O", "8c", 0.1894, 0.0523, 0.6974]], "relaxed_in": "r²SCAN+U (U = 1.7 eV on Mn)", "starting_structure": "a calculated one from the Alexandria database"}, "values": {"electron_mass_mₑ": 1.1, "electron_masses_by_direction_mₑ": {"along b": 0.69, "along a": 0.8, "along c": "over 50"}, "electron_density_of_states_mass_mₑ": 2.3, "effective_density_of_conduction_states_at_300_K_per_cm3": 8.7e+19, "distance_to_the_next_conduction_band_of_its_spin_eV": 0.01, "hole_mass_mₑ": 10, "hole_masses_by_direction_mₑ": {"along b": 7.5, "along a": 12, "along c": 15}, "hole_density_of_states_mass_mₑ": 7.9, "effective_density_of_valence_states_at_300_K_per_cm3": 5.5e+20, "distance_to_the_next_valence_band_of_its_spin_eV": 0.0}, "ground_state": {"method": "r²SCAN+U", "program": "dft", "energy_above_hull_meV_per_atom": 121, "magnetic_order": "antiferromagnetic"}, "notes_on_the_results": {"notes": ["Electrons: 0.69 mₑ along b, 0.80 along a and 19000 along c, with a harmonic mean of 1.11. Their density-of-states mass, with all bands and valleys, is 2.28 mₑ. At the edge's own wavevector, the next band of its spin lies 0.01 eV higher. Among the states within 0.1 eV of the edge, that vertical distance is no smaller.", "The gap of these bands, 0.67 eV, is well under HSE06's, 2.10, but HSE06 can overstate the gaps of such compounds, so either may be the nearer.", "The magnetic cell is twice as large as the crystal's primitive cell. That folds the bands, so the next band can be the same one, brought from another wavevector."], "on_the_method": {"known_error": "We have no test on magnets or on bands as narrow as its holes', whose masses depend strongly on the functional and the U, and whose real carriers often hop as small polarons."}}, "run_times": {"this_property": ["r²SCAN+U single point with band energies, 8 runs (52 atoms, 64 k-points, spin-polarised): from 47 s (bands at 2 k-points) to 7.4 min (bands at 160 k-points) on 16 vCPUs (AMD EPYC), summing to 36 min.", "BoltzTraP2, band interpolation and Boltzmann transport (52 atoms, 20 bands, 310 irreducible k-points): 9 s on 4 vCPUs (AMD EPYC).", "Together these used 9.7 vCPU-hours."]}}